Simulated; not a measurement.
{"step": "AlH3(N(CH3)3)* → AlH3* + N(CH3)3*", "face": "Ru(0001)", "about": "Part of a network of reactions for the thermal atomic layer deposition of Ru on itself. The slab was cut from the crystal at rev-vdW-DF2's lattice (a = 2.711, c = 4.276 Å), and is 6.4 Å thick, with its lowest 50% of atoms held. In rev-vdW-DF2's tests of this slab with Cl, CO and an adatom, a finer k-mesh than the energies' moved an energy of adsorption by up to 0.01 eV (0.5%), a wider cell (where the site was the same) by 0.01 eV (0.6%), and more held layers by 0.07 eV (3.3%), where the percentages are of those energies' mean size.", "method": "Plane-wave PAW DFT in our DFT code. rev-vdW-DF2 made the structures and vibrations, from starts that learned potentials proposed, and r²SCAN+rVV10, optB88-vdW and RPBE are single points on those structures. optB88-vdW is close kin to rev-vdW-DF2, so their agreement shows little, and RPBE has no dispersion, so it binds large fragments too weakly. A star marks what is adsorbed. Each fragment is alone in its cell on a clean face, where a film that grows is crowded and rough. Energies are electronic, with no zero-point energy unless they say so. The slab is Ru64, with its lowest 32 atoms held, in a cell of 1.02 nm² by 25 Å, with a dipole correction. Its k-mesh is 2×2 shifted for structures and 3×3 shifted for energies, which are extrapolated from a Gaussian smearing of 0.2 eV. Each energy had a search for lower electronic states. rev-vdW-DF2's also tested for a magnet, and the other methods have spin only where it found one. Wavenumbers are with the slab held still, so by the reduced mass the stretch of a bond to one of its atoms is too low, by up to about half where that atom is much the lighter. Reactants and products are each at their lowest found, and apart, from runs that aren't among those timed here. For a metal complex that any cycle doses, a whole silane, H2, O2, O3 and N2O, that is only among the forms in which it lands from the gas. Free molecules and solids were relaxed in rev-vdW-DF2 too, in cells and meshes of their own, and each method has one cutoff for them and the slab. Atoms count as bonded within 1.22 times the sum of their covalent radii plus 0.1 Å, and hollows of different stacking aren't told apart.", "search": "The learned potential PET-MAD began 18 scans and 40 guesses with the bonds half made, and refined the lowest, which it also tried at 24 other places. Another learned potential climbed from 32 copies of the lowest tops. DFT tried 4 of the lowest paths, and a lower one may exist. Moves between sites and conformers are taken to be faster than the step. One calculator jumped between all these structures, which is the likely cause of any warning on its trajectory's energy.", "known_errors": ["Against 15 barriers of small molecules on Ru, Rh, Ir and NiAl, derived from measurements (three are those of functionals that match molecular beams, one of them RPBE), the mean absolute error was 0.41 eV (46% of the mean size) in rev-vdW-DF2, 0.50 (55%) in r²SCAN+rVV10, 0.35 (39%) in optB88-vdW and 0.16 (18%) in RPBE. On average rev-vdW-DF2 put the 7 from the gas 0.56 eV (77%) too low, the 5 splittings on the surface 0.29 eV (31%) too low and the 3 recombinations 0.28 eV (22%) too high. In rev-vdW-DF2, 29 differences between them of over 0.2 eV (0.87 on average) were 58% off, and 86% had the right sign. So rev-vdW-DF2 missed our pass mark (0.2 eV and 25%, with differences under 50% off and 85% right in sign). RPBE met it. Trends between faces are barely tested. No measured case had a halogen, a precursor or a large ligand, or was on Mo or a silicide.", "In all 26 whole reactions that were checked against tabulated enthalpies (of metal halides, carbonyls and RuO₄), all four methods put the way from the gaseous precursor to the film too far uphill, by a mean 1.6 to 1.9 eV a molecule (47% to 57% of the mean size). Their spread doesn't show this error, and how it's shared among the steps is unknown.", "A random 162 steps were searched again on PET-MAD alone, about three times as hard and from another seed. In rev-vdW-DF2 its top was over 0.1 eV lower (about 14% of a typical barrier) in 24, and that much higher in 11. Only 10 of the lower ones were converged saddles that lead to the products, and those were at most 0.5 eV lower.", "As a test of the program alone, VASP made r²SCAN+rVV10 single points on the same structures for 1099 steps of smaller fragments without spin. Its barriers differed from our DFT code's by a mean 0.004 eV (0.6% of their mean size), and by at most 0.03."], "outcome": "The top is a saddle that was converged on DFT's forces, with a negative curvature along its mode. DFT relaxations from its two sides gave the structures before and after it. Those could stop at 0.05 eV/Å, so either may be a shelf and no true minimum.", "top_above_the_reactants_eV": {"rev-vdW-DF2": 1.38, "r²SCAN+rVV10": 1.58, "optB88-vdW": 1.28, "RPBE": 1.2, "range": "0.38 eV, 28% of their mean size (0.30 eV without RPBE)"}, "top_above_the_free_molecule_eV": {"rev-vdW-DF2": -2.78, "r²SCAN+rVV10": -3.18, "optB88-vdW": -2.69, "RPBE": -1.83, "range": "1.35 eV, 52% of their mean size (0.49 eV without RPBE)", "signs": "agree"}, "reaction_energy_eV": {"rev-vdW-DF2": 0.56, "r²SCAN+rVV10": 0.62, "optB88-vdW": 0.52, "RPBE": 0.96, "range": "0.44 eV, 66% of their mean size (0.10 eV without RPBE)", "signs": "agree"}, "rates": {"about": "By transition-state theory, at kT/h over the highest in free energy of the top and the two sides, with no tunnelling, diffusion or count of equivalent paths. Where two fragments meet, a constant is per site, and is to be multiplied by both coverages. The adsorbate's atoms vibrate harmonically on a rigid slab, with imaginary modes and those under 50 cm⁻¹ raised to that, which understates the entropy of what is loosely bound.", "°C": [200, 300, 400], "forward": {"rev-vdW-DF2_zero_point_change_to_the_top_eV": -0.1, "rev-vdW-DF2_prefactor_over_the_top_at_300_°C_per_s": "4.8e+13", "log10_rate_constant_per_s": {"rev-vdW-DF2": [0.0, 2.5, 4.2], "r²SCAN+rVV10": [-2.2, 0.7, 2.7], "optB88-vdW": [1.1, 3.3, 4.9], "RPBE": [1.9, 4.0, 5.5], "range": [4.1, 3.3, 2.8], "range_without_RPBE": [3.3, 2.6, 2.2]}}, "backward": {"rev-vdW-DF2_zero_point_change_to_the_top_eV": -0.03, "rev-vdW-DF2_prefactor_over_the_top_at_300_°C_per_s": "5.2e+13", "log10_rate_constant_per_s": {"rev-vdW-DF2": [5.3, 6.8, 7.9], "r²SCAN+rVV10": [3.7, 5.5, 6.8], "optB88-vdW": [5.9, 7.3, 8.3], "RPBE": [11.4, 11.8, 12.2], "range": [7.7, 6.3, 5.4], "range_without_RPBE": [2.2, 1.8, 1.5]}}, "from_the_gas": {"about": "Of an ideal gas that is trapped at every collision, and then either leaves or takes this step, on 15 sites a nm².", "collisions_per_site_and_s_at_10_Pa": [8600.0, 7800.0, 7200.0], "log10_chance_per_collision": {"rev-vdW-DF2": [0.0, 0.0, 0.0], "r²SCAN+rVV10": [0.0, 0.0, 0.0], "optB88-vdW": [0.0, 0.0, 0.0], "RPBE": [0.0, 0.0, 0.0], "range": [0.0, 0.0, 0.0], "range_without_RPBE": [0.0, 0.0, 0.0]}}}, "in_rev-vdW-DF2": {"apart": {"AlH3(N(CH3)3)*": "Al to 3 Ru; H to 1 Ru (×3)", "AlH3*": "Al to 3 Ru; H to 1 Ru (×2)", "N(CH3)3*": "N to 1 Ru"}, "along_the_path": {"before": {"eV_against_the_top_on_the_structures_mesh": -1.22, "parting_Al1–N6_Å": 2.04, "bonded": "Al to 3 Ru; H to 1 Ru (×3)"}, "top": {"eV_against_the_top_on_the_structures_mesh": 0.0, "parting_Al1–N6_Å": 3.5, "bonded": "Al to 3 Ru; H to 1 Ru (×2)"}, "after": {"eV_against_the_top_on_the_structures_mesh": -0.39, "parting_Al1–N6_Å": 4.03, "bonded": "Al to 3 Ru; N to 1 Ru; H to 1 Ru (×2)"}}, "at_the_top": {"bonds_to_the_slab_Å": {"Al1–Ru(s)": [2.52, 2.52, 2.63], "H16–Ru(s)": [1.69], "H17–Ru(s)": [1.69]}, "own_bonds_Å": {"C2–N6": 1.46, "N6–C7": 1.46, "N6–C11": 1.46, "Al1–H15": 1.58, "Al1–H16": 1.91, "Al1–H17": 1.91}, "bader_charge_e": 0.53, "bader_charges_e": {"Al1": 2.01, "C2": 0.33, "N6": -0.96, "C7": 0.32, "C11": 0.32}, "work_function_eV": {"clean": 5.3, "with_it": 4.71}, "d_band_centre_of_the_bonded_atoms_when_clean_eV": -1.46, "largest_move_of_a_slab_atom_Å": 0.08, "wavenumbers_cm-1": "58i 37 47 65 86 101 126 173 251 267 298 312 349 365 380 411 417 481 487 776 793 816 1015 1018 1028 1076 1080 1159 1242 1251 1378 1386 1407 1413 1420 1422 1435 1443 1453 1684 1688 1894 2825 2829 2839 2912 2917 2984 2987 2990 3029", "structure_Å": "Al1 0.00 0.00 2.01; C2 0.03 -2.30 4.88; H3 0.91 -1.64 4.91; H4 0.04 -2.95 5.78; H5 -0.87 -1.67 4.92; N6 0.03 -3.09 3.65; C7 -1.16 -3.93 3.59; H8 -2.06 -3.31 3.58; H9 -1.22 -4.63 4.45; H10 -1.14 -4.53 2.66; C11 1.25 -3.89 3.57; H12 1.34 -4.59 4.43; H13 1.24 -4.48 2.64; H14 2.13 -3.23 3.55; H15 0.00 0.37 3.55; H16 -1.61 -0.97 1.71; H17 1.61 -0.98 1.71; Ru(s) -1.41 -0.72 0.05; Ru(s) 1.41 -0.72 0.05; Ru(s) 0.00 1.72 0.02"}}, "doubts": ["Some of these results are doubtful; see the notes after them."], "notes_on_the_results": {"doubts": ["On PET-MAD the molecule broke as it landed in 41 of 112 tries, so it probably also has a faster way to split than this one."]}, "run_times": ["a search for a fragment's poses with the learned potential PET-MAD (81 atoms): 772 s on 16 vCPUs (AMD EPYC).", "a search for a step's saddles with the learned potential PET-MAD (81 atoms): 3,943 s on 16 vCPUs (Intel Xeon).", "rev-vdW-DF2 search for a saddle and its ends in our DFT code, with the learned potential PET-MAD choosing the steps, 2 runs (81 atoms): 1,034 to 1,123 s each on 16 vCPUs (AMD EPYC).", "rev-vdW-DF2 relaxation of a slab in our DFT code (64 atoms): 29 s on 16 vCPUs (AMD EPYC).", "rev-vdW-DF2 single point on a slab in our DFT code, with a search for lower electronic states, 3 runs (64 to 81 atoms): 18 to 319 s each on 16 vCPUs (AMD EPYC).", "r²SCAN+rVV10 single point on a slab in our DFT code, with a search for lower electronic states, 2 runs (64 to 81 atoms): 115 to 143 s each on 16 vCPUs (AMD EPYC).", "optB88-vdW single point on a slab in our DFT code, with a search for lower electronic states, 2 runs (64 to 81 atoms): 35 to 59 s each on 16 vCPUs (AMD EPYC).", "RPBE single point on a slab in our DFT code, with a search for lower electronic states, 2 runs (64 to 81 atoms): 31 to 42 s each on 16 vCPUs (AMD EPYC).", "searches for saddles and their ends with a learned potential, and not DFT (81 atoms): 18 s on one shared H100.", "rev-vdW-DF2 force constants of an adsorbate by finite differences in our DFT code, 3 runs (81 atoms): 552 to 670 s each on 16 vCPUs (AMD EPYC)."]}